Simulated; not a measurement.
{"material": "amorphous SiO₂/largely crystalline HfO₂ with an oxide layer of 50% Lu and 50% Pm", "family": "dipole layers between amorphous silica and largely crystalline hafnia", "design": {"dopant": "Lu", "codopant": "Pm", "share": 50}, "added_cations_1e14_per_cm2": {"Lu": 3.63, "Pm": 3.63}, "method": "Learned potentials made this structure. NEP89 quenched the two films, and PET-MAD relaxed them, and then, with every mass set to 25 u, melted the middle of the stack at 5000 K, held it at 3200 K for 4.5 ps, cooled it to 1400 K in 9 ps and then to 100 K, and relaxed it. r²SCAN in our DFT code at 500 eV (PAW, Γ point, dipole correction) then relaxed it for up to 12 steps, towards 0.12 eV/Å. Atoms tagged 0 stayed where the potentials put them, and those tagged 2 moved as one body. The undoped stacks' and crystalline oxides' values were calculated beforehand in our DFT code, with the same PAW files. A threshold shift is the vacuum step of a blank, which is the same stack with a layer of HfO₂, less this stack's. The learned potential is poor for open 4f shells, so it melted La in place of Pm, and only the DFT relaxation tells the two apart. There Pm is trivalent, with its 4f electrons held in the core, so their levels are left out of the gap.", "check_against_measurements": "This method missed its check: for six elements, differences between mean shifts were 0.32 V off, where 0.25 was allowed and predicting no change gives 0.44. That supports a large change's direction, and not its size. The other quantities are unchecked. No measured shift was compared for Lu. No measured shift was compared for Pm.", "limits": "There is no silicon channel, gate metal or fixed charge, and the layer was put at the interface by hand. The potentials have no explicit long-range electrostatics. PET-MAD's energies favour large dipoles more than r²SCAN's do, so it probably exaggerates differences between layers. The slab's free faces can set its gap. The melt's height is fixed by an assumed volume for each oxide, which the added thickness mostly repeats.", "note": "This is one small glass. Its step scatters from glass to glass by 0.6 to 1.2 V, depending on the layer, so only the mean of many is a prediction. A state's shares are as our DFT code divides it among the atoms, and another division would give other shares.", "caution": "Some of these results are doubtful; see the notes after them.", "zero_of_the_shifts": "The blank only adds HfO₂ to HfO₂, which should shift nothing, yet its vacuum step lies 0.26 ± 0.05 V from that of the stack with no layer, for an unknown cause. So the zero of these shifts is unsure by about that much, and those from the blank were mostly more negative than the measured ones.", "threshold_shift_of_all_cells_V": {"mean": -0.48, "standard_error": 0.073, "cells": 127, "mean_from_the_stack_with_no_layer": -0.215}, "r2SCAN": {"vacuum_step_hafnia_less_silica_eV": -0.515, "slab_gap_eV": 3.952, "highest_filled_state_shares": {"O": 0.9, "Si": 0.01, "Hf": 0.0, "Pm": 0.02, "Lu": 0.07}, "lowest_empty_state_shares": {"O": 0.62, "Si": 0.05, "Hf": 0.08, "Pm": 0.13, "Lu": 0.11}, "threshold_shift_V": -1.034, "largest_force_left_eV_per_angstrom": 0.049, "dopants": {"Lu": {"effective_coordination_number": 4.98, "oxygen_bond_angstrom": 2.193, "share_of_its_oxygens_on_Si": 0.37, "share_of_its_oxygens_on_Hf": 0.53}, "Pm": {"effective_coordination_number": 4.65, "oxygen_bond_angstrom": 2.335, "share_of_its_oxygens_on_Si": 0.29, "share_of_its_oxygens_on_Hf": 0.59}}, "Si_O_Si_bridges": 44, "oxygens_on_one_Si": 8, "O_O_bonds": 0}, "structure_from_the_learned_potentials": {"cell_angstrom": [10.5, 10.5, 29.0], "elements": "O O Si O O O O O O O Si O O O Si Si O O Si Si O O Si Si O O Si O Si Si O Si Si Si Si Si O Si Si O Si O Si O O O O O Si O O O O O O Si O O O O O O O Si O O Si O O O O O Hf O O Hf O O O O O Hf Hf Hf O Hf O O O O Hf O O O Hf O O Hf Hf O O O O O O O Hf O O O Hf Hf Hf O O O O O O O O Hf O O O Hf Hf Hf O Hf O Hf O O Hf O O O O Hf Hf Hf O O Pm Lu O O O Lu O Lu O Pm Lu Pm O O O O O O Pm O", "tags": "01011101001011010000100101111100011100000000010100001111011111011111100021121221221111222221221111221121121221112112212122112112122221121122122111111111111111111111", "positions_angstrom": [[8.918, 8.432, 8.313], [3.856, 0.067, 12.848], [9.775, 1.052, 7.079], [9.808, 8.123, 10.907], [8.016, 10.1, 10.07], [5.724, 0.52, 11.029], [4.837, 8.443, 7.911], [9.917, 5.206, 13.8], [6.283, 1.078, 8.526], [0.777, 1.049, 6.492], [6.877, 7.652, 12.086], [5.702, 6.305, 5.482], [1.045, 9.811, 9.895], [4.932, 6.592, 9.895], [7.134, 6.383, 6.354], [2.103, 8.724, 10.518], [3.78, 4.45, 5.227], [2.109, 9.531, 5.367], [1.842, 8.138, 6.208], [5.511, 2.351, 7.881], [8.024, 7.455, 13.196], [2.535, 3.349, 7.181], [4.111, 5.93, 5.878], [7.893, 3.75, 10.307], [6.579, 3.515, 7.658], [2.031, 8.804, 12.155], [0.665, 0.884, 9.75], [1.514, 5.595, 12.141], [2.466, 9.885, 13.325], [8.627, 8.574, 9.923], [4.159, 5.885, 7.502], [8.142, 3.76, 7.38], [2.794, 3.078, 8.75], [0.757, 1.863, 12.625], [2.386, 5.578, 10.784], [9.076, 3.988, 13.173], [8.94, 2.442, 6.78], [2.239, 0.499, 6.065], [9.228, 8.556, 6.722], [8.087, 7.658, 5.953], [5.133, 6.892, 8.345], [8.111, 5.044, 6.355], [3.501, 2.99, 5.916], [4.367, 2.756, 8.95], [4.866, 2.257, 6.406], [0.17, 1.43, 11.186], [2.849, 6.98, 5.559], [6.41, 4.442, 10.444], [3.508, 9.333, 8.24], [3.264, 0.193, 7.346], [6.653, 6.576, 7.897], [2.259, 8.384, 7.777], [1.206, 0.484, 13.442], [8.768, 4.239, 11.588], [2.183, 7.108, 10.198], [5.458, 10.408, 12.508], [0.204, 7.961, 6.265], [2.314, 4.433, 9.608], [7.688, 2.165, 10.442], [7.349, 7.692, 10.534], [5.82, 8.814, 12.464], [2.059, 2.756, 12.579], [8.663, 4.085, 8.891], [6.943, 0.794, 10.007], [3.462, 9.388, 9.861], [7.798, 3.874, 14.183], [5.363, 5.518, 11.014], [1.897, 1.833, 9.276], [9.99, 2.591, 13.409], [9.102, 10.183, 6.47], [2.8, 1.732, 5.134], [9.939, 0.973, 8.699], [10.352, 8.091, 23.439], [5.086, 0.005, 20.202], [8.629, 10.484, 20.118], [6.851, 2.843, 23.442], [1.684, 1.149, 16.387], [1.604, 4.136, 23.814], [3.352, 1.368, 22.052], [3.089, 7.895, 17.937], [10.35, 9.342, 21.856], [3.352, 2.841, 23.44], [5.138, 1.194, 18.504], [10.326, 9.067, 19.743], [5.076, 2.71, 19.873], [8.623, 6.482, 18.421], [8.602, 1.697, 23.866], [3.352, 6.618, 22.054], [6.853, 6.618, 22.054], [8.6, 9.386, 23.814], [8.602, 5.505, 22.341], [5.081, 8.019, 19.766], [10.352, 6.62, 22.05], [1.6, 1.695, 23.864], [1.539, 1.222, 18.507], [6.813, 10.453, 18.232], [8.772, 5.92, 16.405], [10.35, 3.808, 19.756], [3.352, 8.092, 23.441], [5.101, 1.695, 23.865], [1.57, 10.485, 20.168], [3.238, 5.286, 18.216], [10.351, 1.369, 22.053], [5.205, 7.375, 16.08], [1.856, 3.873, 15.393], [5.102, 6.945, 23.866], [3.2, 2.423, 16.038], [6.851, 9.341, 21.857], [10.351, 4.093, 21.859], [10.396, 8.423, 14.362], [6.91, 9.037, 19.701], [8.538, 1.249, 18.351], [6.853, 8.09, 23.441], [1.624, 7.942, 20.071], [8.646, 5.227, 20.113], [5.097, 4.136, 23.814], [8.598, 4.138, 23.816], [0.059, 5.096, 18.179], [6.852, 1.368, 22.054], [6.766, 2.449, 17.961], [8.604, 6.945, 23.866], [5.102, 0.255, 22.341], [8.654, 7.937, 20.013], [6.0, 6.255, 12.307], [3.351, 4.092, 21.856], [3.386, 3.949, 19.728], [6.801, 3.882, 19.656], [1.6, 0.256, 22.338], [10.366, 2.479, 18.113], [5.101, 5.506, 22.341], [5.101, 9.386, 23.814], [8.6, 0.257, 22.341], [6.851, 4.09, 21.858], [1.642, 2.724, 19.907], [3.356, 9.084, 19.773], [1.6, 9.386, 23.812], [1.598, 5.249, 20.238], [5.093, 5.211, 20.18], [3.352, 9.34, 21.856], [10.352, 2.842, 23.442], [1.611, 6.535, 18.626], [1.601, 5.506, 22.341], [1.6, 6.945, 23.866], [8.547, 2.72, 19.813], [7.074, 6.318, 15.105], [3.988, 9.134, 16.37], [6.35, 0.608, 13.623], [3.357, 2.571, 18.014], [10.411, 7.666, 18.148], [5.122, 6.543, 18.213], [7.081, 7.734, 18.094], [10.252, 7.162, 12.778], [8.722, 1.311, 16.268], [10.474, 10.077, 15.643], [2.847, 4.331, 13.536], [10.134, 3.967, 16.095], [3.871, 5.064, 11.527], [2.622, 9.28, 14.802], [3.365, 10.438, 18.26], [4.427, 3.336, 14.711], [10.362, 10.412, 18.161], [6.852, 5.163, 18.13], [6.644, 2.036, 15.274], [4.728, 0.931, 16.338]]}, "structure_after_r2SCAN": {"cell_angstrom": [10.5, 10.5, 29.0], "elements": "O O Si O O O O O O O Si O O O Si Si O O Si Si O O Si Si O O Si O Si Si O Si Si Si Si Si O Si Si O Si O Si O O O O O Si O O O O O O Si O O O O O O O Si O O Si O O O O O Hf O O Hf O O O O O Hf Hf Hf O Hf O O O O Hf O O O Hf O O Hf Hf O O O O O O O Hf O O O Hf Hf Hf O O O O O O O O Hf O O O Hf Hf Hf O Hf O Hf O O Hf O O O O Hf Hf Hf O O Pm Lu O O O Lu O Lu O Pm Lu Pm O O O O O O Pm O", "tags": "01011101001011010000100101111100011100000000010100001111011111011111100021121221221111222221221111221121121221112112212122112112122221121122122111111111111111111111", "positions_angstrom": [[8.918, 8.432, 8.313], [3.839, 0.059, 12.755], [9.775, 1.052, 7.079], [9.835, 8.136, 10.872], [8.018, 10.096, 10.065], [5.698, 0.502, 10.973], [4.837, 8.443, 7.911], [9.966, 5.178, 13.713], [6.283, 1.078, 8.526], [0.777, 1.049, 6.492], [6.86, 7.637, 12.058], [5.702, 6.305, 5.482], [1.043, 9.819, 9.856], [4.955, 6.613, 9.895], [7.134, 6.383, 6.354], [2.078, 8.708, 10.463], [3.78, 4.45, 5.227], [2.109, 9.531, 5.367], [1.842, 8.138, 6.208], [5.511, 2.351, 7.881], [8.011, 7.44, 13.163], [2.535, 3.349, 7.181], [4.111, 5.93, 5.878], [7.886, 3.734, 10.29], [6.579, 3.515, 7.658], [2.023, 8.759, 12.094], [0.677, 0.89, 9.727], [1.517, 5.626, 12.072], [2.461, 9.856, 13.234], [8.633, 8.576, 9.919], [4.159, 5.885, 7.502], [8.142, 3.76, 7.38], [2.794, 3.078, 8.75], [0.801, 1.882, 12.57], [2.375, 5.59, 10.715], [9.11, 3.97, 13.105], [8.94, 2.442, 6.78], [2.239, 0.499, 6.065], [9.228, 8.556, 6.722], [8.087, 7.658, 5.953], [5.133, 6.892, 8.345], [8.111, 5.044, 6.355], [3.501, 2.99, 5.916], [4.367, 2.756, 8.95], [4.866, 2.257, 6.406], [0.184, 1.471, 11.144], [2.849, 6.98, 5.559], [6.401, 4.419, 10.417], [3.508, 9.333, 8.24], [3.264, 0.193, 7.346], [6.653, 6.576, 7.897], [2.259, 8.384, 7.777], [1.218, 0.472, 13.344], [8.79, 4.231, 11.538], [2.181, 7.103, 10.106], [5.441, 10.377, 12.442], [0.204, 7.961, 6.265], [2.28, 4.43, 9.567], [7.685, 2.153, 10.444], [7.365, 7.679, 10.518], [5.769, 8.776, 12.388], [2.107, 2.77, 12.539], [8.663, 4.085, 8.891], [6.944, 0.785, 9.998], [3.452, 9.385, 9.853], [7.816, 3.859, 14.095], [5.365, 5.502, 10.985], [1.918, 1.816, 9.249], [10.036, 2.592, 13.372], [9.102, 10.183, 6.47], [2.8, 1.732, 5.134], [9.939, 0.973, 8.699], [10.442, 8.097, 23.115], [5.17, 0.012, 19.892], [8.725, 10.496, 19.784], [6.942, 2.849, 23.117], [1.766, 1.161, 16.094], [1.695, 4.143, 23.489], [3.442, 1.374, 21.727], [3.201, 7.888, 17.642], [10.441, 9.349, 21.531], [3.442, 2.848, 23.115], [5.219, 1.2, 18.223], [10.418, 9.056, 19.428], [5.172, 2.722, 19.566], [8.713, 6.5, 18.121], [8.692, 1.704, 23.541], [3.442, 6.625, 21.729], [6.943, 6.624, 21.729], [8.691, 9.392, 23.489], [8.693, 5.512, 22.016], [5.172, 8.033, 19.457], [10.443, 6.627, 21.725], [1.691, 1.702, 23.539], [1.622, 1.23, 18.212], [6.879, 10.45, 17.917], [8.879, 5.894, 16.16], [10.436, 3.811, 19.446], [3.442, 8.098, 23.116], [5.192, 1.702, 23.541], [1.652, 10.484, 19.844], [3.331, 5.276, 17.903], [10.442, 1.375, 21.728], [5.309, 7.347, 15.804], [1.906, 3.92, 15.291], [5.193, 6.952, 23.541], [3.29, 2.423, 15.786], [6.941, 9.348, 21.532], [10.441, 4.099, 21.535], [10.446, 8.438, 14.298], [6.998, 9.038, 19.388], [8.609, 1.253, 18.061], [6.944, 8.097, 23.116], [1.719, 7.938, 19.763], [8.728, 5.23, 19.787], [5.188, 4.143, 23.49], [8.689, 4.144, 23.491], [0.179, 5.084, 17.873], [6.942, 1.375, 21.729], [6.849, 2.448, 17.631], [8.695, 6.952, 23.541], [5.192, 0.262, 22.016], [8.741, 7.951, 19.723], [6.01, 6.22, 12.283], [3.442, 4.098, 21.531], [3.469, 3.956, 19.419], [6.882, 3.896, 19.332], [1.691, 0.262, 22.014], [10.43, 2.471, 17.806], [5.192, 5.512, 22.017], [5.192, 9.392, 23.489], [8.691, 0.263, 22.016], [6.942, 4.097, 21.533], [1.719, 2.726, 19.601], [3.44, 9.08, 19.464], [1.69, 9.393, 23.487], [1.69, 5.254, 19.917], [5.185, 5.221, 19.857], [3.442, 9.347, 21.532], [10.442, 2.848, 23.117], [1.707, 6.539, 18.312], [1.691, 5.513, 22.017], [1.691, 6.952, 23.541], [8.618, 2.73, 19.496], [7.116, 6.215, 14.945], [4.129, 9.137, 16.117], [6.365, 0.551, 13.538], [3.43, 2.56, 17.749], [10.496, 7.651, 17.871], [5.2, 6.537, 17.927], [7.178, 7.74, 17.788], [10.254, 7.178, 12.76], [8.771, 1.29, 15.962], [10.512, 10.23, 15.441], [2.854, 4.421, 13.461], [10.213, 3.997, 15.896], [3.859, 5.065, 11.445], [2.642, 9.23, 14.686], [3.46, 10.439, 17.953], [4.516, 3.421, 14.534], [10.454, 10.4, 17.823], [6.917, 5.157, 17.783], [6.713, 2.018, 15.102], [4.823, 0.971, 16.063]]}, "notes_on_the_results": {"known_limit": "Where our DFT code holds a lanthanide's 4f shell in the core, it uses pslibrary's PAW files with an added f projector. That projector was set by agreement with VASP, so a repeat in VASP isn't wholly independent. "}, "run_times": ["melt and quench of 2 cells with the learned potential PET-MAD, 64 runs (164 atoms): 2,799 to 5,466 s each on 4 vCPUs (AMD EPYC, Intel Xeon).", "r²SCAN relaxation in our DFT code, 128 runs (164 atoms): 192 to 1,588 s each on 16 vCPUs (AMD EPYC, Intel Xeon).", "HSE06 single point in our DFT code, 4 runs (164 atoms): 889 to 1,066 s each on 16 vCPUs (Intel Xeon)."]}